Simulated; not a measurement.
{"material": "amorphous SiO₂/largely crystalline HfO₂ with an oxide layer of 75% Be and 25% Ca", "family": "dipole layers between amorphous silica and largely crystalline hafnia", "design": {"dopant": "Be", "codopant": "Ca", "share": 25}, "added_cations_1e14_per_cm2": {"Be": 5.44, "Ca": 1.81}, "method": "Learned potentials made this structure. NEP89 quenched the two films, and PET-MAD relaxed them, and then, with every mass set to 25 u, melted the middle of the stack at 5000 K, held it at 3200 K for 4.5 ps, cooled it to 1400 K in 9 ps and then to 100 K, and relaxed it. r²SCAN at 500 eV (PAW, Γ point, dipole correction) then relaxed it for up to 12 steps, towards 0.12 eV/Å. Atoms tagged 0 stayed where the potentials put them, and those tagged 2 moved as one body. The undoped stacks' and crystalline oxides' values were calculated beforehand in the DFT code, with the same PAW files. A threshold shift is the vacuum step of a blank, which is the same stack with a layer of HfO₂, less this stack's.", "check_against_measurements": "This method missed its check: for six elements, differences between mean shifts were 0.32 V off, where 0.25 was allowed and predicting no change gives 0.44. That supports a large change's direction, and not its size. The other quantities are unchecked. No measured shift was compared for Be. No measured shift was compared for Ca.", "limits": "There is no silicon channel, gate metal or fixed charge, and the layer was put at the interface by hand. The potentials have no explicit long-range electrostatics. PET-MAD's energies favour large dipoles more than r²SCAN's do, so it probably exaggerates differences between layers. The slab's free faces can set its gap. The melt's height is fixed by an assumed volume for each oxide, which the added thickness mostly repeats.", "note": "This is one small glass. Its step scatters from glass to glass by 0.6 to 1.2 V, depending on the layer, so only the mean of many is a prediction. A state's shares are as the DFT code divides it among the atoms, and another division would give other shares.", "zero_of_the_shifts": "The blank only adds HfO₂ to HfO₂, which should shift nothing, yet its vacuum step lies 0.26 ± 0.05 V from that of the stack with no layer, for an unknown cause. So the zero of these shifts is unsure by about that much, and those from the blank were mostly more negative than the measured ones. This layer's mean shift is negative from the blank and positive from the stack with no layer, so the calculation doesn't show which way it moves a threshold.", "threshold_shift_of_all_cells_V": {"mean": -0.222, "standard_error": 0.069, "cells": 128, "mean_from_the_stack_with_no_layer": 0.042}, "r2SCAN": {"vacuum_step_hafnia_less_silica_eV": -0.997, "slab_gap_eV": 4.509, "highest_filled_state_shares": {"O": 0.95, "Si": 0.0, "Hf": 0.05, "Be": 0.0, "Ca": 0.0}, "lowest_empty_state_shares": {"O": 0.39, "Si": 0.0, "Hf": 0.61, "Be": 0.0, "Ca": 0.0}, "threshold_shift_V": 0.223, "largest_force_left_eV_per_angstrom": 0.565, "dopants": {"Be": {"effective_coordination_number": 3.09, "oxygen_bond_angstrom": 1.583, "share_of_its_oxygens_on_Si": 0.6, "share_of_its_oxygens_on_Hf": 0.47}, "Ca": {"effective_coordination_number": 5.13, "oxygen_bond_angstrom": 2.353, "share_of_its_oxygens_on_Si": 0.64, "share_of_its_oxygens_on_Hf": 0.45}}, "Si_O_Si_bridges": 42, "oxygens_on_one_Si": 12, "O_O_bonds": 0}, "structure_from_the_learned_potentials": {"cell_angstrom": [10.5, 10.5, 28.0], "elements": "O O O O O O Si O O O O Si O Si O O O O O O Si Si O O O Si O O Si Si O O Si O O O Si Si O O O Si O Si O Si O O O O O Si Si Si O O Si Si O Si O Si O Si O O O Si O O O Si O O O Hf O O O Hf Hf Hf O O O Hf Hf O O O O O O O O O O O Hf O O Hf O Hf O Hf O O Hf Hf O O Hf O O Hf Hf Hf O O O O O Hf Hf Hf O O O O O O Hf O O O Hf Hf O O Hf Hf O O O O O Be Ca Be O Ca Be O Be Be Be O O O", "tags": "1000110101101101010001000110101111010011010010111001100011011011001000101211222212112122121222211111122121122121211221122221211112122112111222121111111111111111", "positions_angstrom": [[10.25, 4.884, 12.537], [0.661, 9.747, 8.201], [6.392, 0.08, 5.936], [7.056, 6.276, 7.826], [8.879, 1.192, 11.88], [6.625, 4.557, 9.882], [3.548, 4.322, 8.448], [0.422, 8.957, 15.049], [1.014, 5.761, 5.578], [2.144, 8.816, 10.091], [6.978, 8.642, 12.916], [2.032, 4.522, 5.877], [3.014, 6.978, 11.708], [7.175, 9.388, 9.888], [0.21, 8.219, 6.083], [8.814, 2.075, 9.486], [8.786, 9.761, 6.926], [3.512, 5.456, 9.581], [6.623, 9.384, 8.351], [3.448, 2.837, 9.095], [7.683, 5.137, 8.757], [3.534, 10.226, 14.104], [4.848, 4.446, 7.479], [6.923, 8.059, 6.001], [3.56, 4.6, 5.225], [10.417, 5.818, 9.509], [4.832, 5.012, 11.821], [0.083, 6.417, 7.99], [1.583, 10.157, 9.434], [8.781, 2.547, 7.951], [7.44, 7.878, 10.483], [2.336, 4.55, 11.89], [1.642, 7.866, 11.248], [4.998, 10.387, 13.343], [0.452, 0.403, 5.823], [0.788, 2.525, 12.208], [10.4, 6.648, 6.38], [6.131, 1.59, 6.504], [0.481, 4.336, 10.051], [9.189, 7.346, 12.679], [1.228, 3.154, 5.428], [0.809, 4.039, 11.642], [7.602, 1.926, 7.063], [0.953, 1.858, 6.389], [0.623, 6.81, 10.566], [5.069, 4.354, 5.872], [8.83, 5.756, 9.744], [2.476, 0.694, 13.325], [6.163, 10.133, 10.888], [2.431, 1.623, 6.999], [10.278, 2.245, 7.443], [1.295, 1.807, 13.601], [9.42, 0.859, 10.398], [3.51, 1.493, 8.191], [5.62, 2.829, 5.552], [5.017, 1.381, 7.657], [7.675, 7.462, 12.04], [6.424, 4.688, 11.513], [8.871, 6.285, 5.893], [3.436, 5.479, 11.175], [0.552, 0.613, 10.287], [7.275, 6.494, 6.234], [7.107, 5.968, 12.204], [10.047, 6.18, 13.469], [2.263, 4.556, 7.489], [8.531, 4.134, 7.819], [8.687, 10.01, 9.892], [10.399, 9.663, 6.756], [6.222, 5.468, 5.48], [3.064, 0.186, 9.0], [1.015, 8.75, 12.393], [7.186, 9.444, 6.815], [2.997, 8.704, 14.17], [3.986, 10.291, 22.762], [8.6, 10.016, 15.9], [9.214, 7.947, 18.705], [9.222, 2.644, 20.761], [7.482, 7.851, 22.717], [7.488, 10.294, 22.765], [5.734, 3.892, 22.345], [5.609, 2.618, 18.575], [7.485, 1.233, 21.24], [7.398, 1.616, 19.06], [3.179, 9.393, 17.874], [3.984, 2.598, 22.712], [3.574, 2.692, 15.598], [3.988, 6.478, 21.239], [9.235, 0.114, 20.951], [3.92, 4.8, 15.44], [3.983, 5.041, 22.77], [1.753, 1.426, 16.764], [2.228, 2.638, 20.76], [0.489, 5.038, 22.775], [9.23, 7.892, 20.759], [5.737, 0.115, 20.948], [5.86, 4.507, 17.914], [5.041, 2.523, 14.261], [7.014, 4.283, 15.11], [2.075, 2.254, 18.573], [7.469, 6.785, 19.108], [8.494, 4.201, 17.777], [5.738, 9.143, 22.337], [5.731, 2.641, 20.757], [4.184, 5.452, 17.288], [7.484, 5.043, 22.774], [9.509, 2.81, 18.66], [7.209, 1.451, 13.803], [0.479, 2.596, 22.715], [9.232, 3.893, 22.349], [5.939, 8.017, 18.525], [5.737, 5.362, 20.955], [3.999, 1.5, 19.151], [7.485, 6.481, 21.245], [3.996, 6.823, 18.954], [0.323, 8.89, 17.607], [2.239, 9.14, 22.337], [0.489, 6.475, 21.242], [7.401, 0.342, 17.266], [2.01, 2.974, 14.472], [2.244, 7.887, 20.753], [7.478, 2.6, 22.717], [3.992, 7.849, 22.71], [9.237, 5.366, 20.962], [2.161, 7.921, 18.557], [3.985, 1.229, 21.237], [0.259, 7.212, 16.037], [0.753, 3.714, 18.466], [7.694, 9.306, 18.625], [0.455, 1.223, 19.197], [0.494, 7.846, 22.709], [5.941, 1.725, 16.87], [2.237, 5.36, 20.952], [9.236, 9.144, 22.342], [2.129, 6.722, 16.857], [9.436, 5.937, 14.936], [0.487, 10.287, 22.768], [7.491, 5.355, 16.622], [0.112, 0.211, 16.333], [3.57, 3.458, 17.577], [2.233, 0.112, 20.949], [0.484, 1.228, 21.242], [2.235, 3.892, 22.345], [8.983, 6.958, 17.008], [5.738, 7.89, 20.753], [5.654, 9.594, 17.249], [1.041, 6.748, 14.016], [5.769, 6.767, 16.892], [7.734, 2.034, 12.479], [8.851, 10.093, 13.683], [5.714, 1.195, 13.884], [9.269, 1.459, 17.195], [3.315, 6.41, 14.062], [4.191, 10.043, 16.935], [0.439, 6.878, 19.179], [1.383, 8.525, 13.853], [6.53, 3.191, 14.152], [5.976, 9.671, 12.311], [0.108, 1.057, 14.421], [3.83, 0.367, 15.585], [6.916, 3.385, 12.332]]}, "structure_after_r2SCAN": {"cell_angstrom": [10.5, 10.5, 28.0], "elements": "O O O O O O Si O O O O Si O Si O O O O O O Si Si O O O Si O O Si Si O O Si O O O Si Si O O O Si O Si O Si O O O O O Si Si Si O O Si Si O Si O Si O Si O O O Si O O O Si O O O Hf O O O Hf Hf Hf O O O Hf Hf O O O O O O O O O O O Hf O O Hf O Hf O Hf O O Hf Hf O O Hf O O Hf Hf Hf O O O O O Hf Hf Hf O O O O O O Hf O O O Hf Hf O O Hf Hf O O O O O Be Ca Be O Ca Be O Be Be Be O O O", "tags": "1000110101101101010001000110101111010011010010111001100011011011001000101211222212112122121222211111122121122121211221122221211112122112111222121111111111111111", "positions_angstrom": [[10.213, 4.93, 12.45], [0.661, 9.747, 8.201], [6.392, 0.08, 5.936], [7.056, 6.276, 7.826], [8.912, 1.258, 11.85], [6.649, 4.498, 9.884], [3.548, 4.322, 8.448], [0.028, 8.927, 14.967], [1.014, 5.761, 5.578], [2.145, 8.826, 10.115], [6.861, 8.624, 12.906], [2.032, 4.522, 5.877], [2.999, 6.949, 11.731], [7.148, 9.426, 9.898], [0.21, 8.219, 6.083], [8.793, 2.062, 9.471], [8.786, 9.761, 6.926], [3.512, 5.455, 9.584], [6.623, 9.384, 8.351], [3.448, 2.837, 9.095], [7.683, 5.137, 8.757], [3.235, 10.23, 14.056], [4.848, 4.446, 7.479], [6.923, 8.059, 6.001], [3.56, 4.6, 5.225], [10.407, 5.805, 9.495], [4.809, 4.927, 11.804], [0.083, 6.417, 7.99], [1.584, 10.159, 9.437], [8.781, 2.547, 7.951], [7.355, 7.895, 10.459], [2.301, 4.509, 11.853], [1.631, 7.846, 11.242], [4.663, 10.379, 13.274], [0.452, 0.403, 5.823], [0.697, 2.561, 12.233], [10.4, 6.648, 6.38], [6.131, 1.59, 6.504], [0.456, 4.311, 10.006], [9.107, 7.375, 12.591], [1.228, 3.154, 5.428], [0.764, 4.034, 11.605], [7.602, 1.926, 7.063], [0.953, 1.858, 6.389], [0.652, 6.778, 10.534], [5.069, 4.354, 5.872], [8.818, 5.774, 9.742], [2.153, 0.584, 13.206], [6.189, 10.221, 10.898], [2.431, 1.623, 6.999], [10.278, 2.245, 7.443], [1.098, 1.764, 13.61], [9.42, 0.859, 10.389], [3.51, 1.493, 8.191], [5.62, 2.829, 5.552], [5.017, 1.381, 7.657], [7.564, 7.478, 12.011], [6.414, 4.662, 11.501], [8.871, 6.285, 5.893], [3.416, 5.447, 11.181], [0.553, 0.626, 10.271], [7.275, 6.494, 6.234], [7.042, 5.971, 12.171], [9.966, 6.207, 13.383], [2.263, 4.556, 7.489], [8.531, 4.134, 7.819], [8.692, 9.992, 9.909], [10.399, 9.663, 6.756], [6.222, 5.468, 5.48], [3.064, 0.186, 9.0], [0.942, 8.693, 12.374], [7.186, 9.444, 6.815], [2.725, 8.718, 14.299], [3.404, 10.388, 22.694], [8.146, 10.053, 15.81], [8.619, 7.994, 18.606], [8.64, 2.741, 20.693], [6.9, 7.948, 22.649], [6.906, 10.39, 22.697], [5.151, 3.989, 22.277], [5.068, 2.701, 18.551], [6.903, 1.33, 21.172], [6.836, 1.665, 18.97], [3.096, 9.203, 17.942], [3.401, 2.695, 22.644], [3.594, 2.758, 15.565], [3.406, 6.575, 21.171], [8.653, 0.211, 20.883], [3.633, 4.84, 15.414], [3.4, 5.138, 22.702], [1.279, 1.115, 16.931], [1.646, 2.735, 20.692], [-0.094, 5.135, 22.707], [8.648, 7.989, 20.691], [5.155, 0.212, 20.88], [5.248, 4.632, 17.983], [5.026, 2.612, 14.138], [6.521, 4.655, 15.129], [1.537, 2.272, 18.484], [6.851, 6.888, 18.947], [7.846, 4.245, 17.806], [5.156, 9.24, 22.269], [5.149, 2.738, 20.689], [3.53, 5.498, 17.301], [6.901, 5.14, 22.706], [8.975, 2.865, 18.572], [6.873, 0.85, 13.235], [-0.104, 2.693, 22.647], [8.65, 3.99, 22.281], [5.228, 8.23, 18.398], [5.155, 5.459, 20.887], [3.467, 1.551, 19.088], [6.903, 6.578, 21.177], [3.358, 6.782, 18.993], [-0.131, 8.904, 17.546], [1.657, 9.237, 22.27], [-0.093, 6.572, 21.174], [6.937, 0.432, 17.141], [1.93, 2.779, 14.556], [1.662, 7.984, 20.685], [6.896, 2.696, 22.65], [3.41, 7.946, 22.642], [8.654, 5.463, 20.894], [1.629, 7.97, 18.546], [3.403, 1.326, 21.169], [-0.17, 7.191, 15.988], [0.213, 3.724, 18.252], [7.167, 9.414, 18.515], [-0.124, 1.315, 19.164], [-0.089, 7.943, 22.641], [5.383, 1.895, 16.772], [1.654, 5.457, 20.884], [8.654, 9.241, 22.274], [1.666, 6.715, 16.886], [9.278, 5.916, 14.797], [-0.096, 10.384, 22.7], [6.848, 5.546, 16.833], [-0.366, 0.205, 16.256], [3.066, 3.472, 17.5], [1.651, 0.209, 20.881], [-0.098, 1.325, 21.174], [1.652, 3.988, 22.277], [8.472, 6.973, 16.887], [5.156, 7.987, 20.685], [5.265, 9.706, 16.988], [0.917, 6.775, 14.021], [5.046, 6.903, 16.873], [7.6, 1.898, 12.376], [8.731, 9.959, 13.546], [5.459, 1.196, 13.636], [8.782, 1.535, 17.088], [3.257, 6.546, 14.081], [3.777, 10.083, 16.829], [-0.12, 6.944, 19.112], [1.152, 8.456, 13.875], [6.188, 3.664, 14.058], [6.042, 9.913, 12.412], [-0.154, 1.085, 14.402], [3.444, 0.458, 15.52], [6.895, 3.416, 12.443]]}, "run_times": ["melt and quench of 2 cells with the learned potential PET-MAD, 64 runs (160 atoms): 3,147 to 11,234 s each on 4 vCPUs (AMD EPYC, Intel Xeon).", "r²SCAN relaxation, 128 runs (160 atoms): 100 to 1,109 s each on 16 vCPUs (AMD EPYC, Intel Xeon).", "HSE06 single point, 4 runs (160 atoms): 388 to 697 s each on 16 vCPUs (AMD EPYC, Intel Xeon)."]}